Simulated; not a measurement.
{"formula": "CaMgCuGe2", "space_group": "I-4m2", "property": "electric field gradients and quadrupole couplings", "method": {"name": "r²SCAN", "program": "dft", "known_error": "In our tests on 74 crystals, 83 quadrupole couplings of various elements lay typically 10% from the measured ones, and within 25% four times in five, though small ones can be far off."}, "notes": ["The gradients are for atoms at rest. Vzz is the tensor's principal value of largest size. A coupling is the size of eQVzz/h, for the isotope's tabulated quadrupole moment Q (Stone, IAEA, INDC(NDS)-0833, 2021)."], "caution": "Some of these results are doubtful; see the notes after them.", "structure": {"cell": {"a": 4.188, "c": 11.012}, "sites": [["Ca", "2a", 0, 0, 0], ["Mg", "2c", 0, 0.5, 0.25], ["Cu", "2d", 0, 0.5, 0.75], ["Ge", "4e", 0, 0, 0.3887]], "relaxed_in": "r²SCAN", "starting_structure": "a calculated one from the Alexandria database"}, "values": {"sites": {"Ca": {"Vzz_1e21_V_per_m2": 0.66, "asymmetry": 0.0, "isotope": "43Ca", "quadrupole_coupling_size_MHz": 0.656, "highest_NQR_line_MHz": 0.141}, "Mg": {"Vzz_1e21_V_per_m2": -0.79, "asymmetry": 0.0, "isotope": "25Mg", "quadrupole_coupling_size_MHz": 3.79, "highest_NQR_line_MHz": 1.14}, "Cu": {"Vzz_1e21_V_per_m2": -1.14, "asymmetry": 0.0, "Vzz_axis": "along c", "isotope": "63Cu", "quadrupole_coupling_size_MHz": 6.06, "highest_NQR_line_MHz": 3.03}, "Ge": {"Vzz_1e21_V_per_m2": -6.99, "asymmetry": 0.58, "isotope": "73Ge", "quadrupole_coupling_size_MHz": 33.1, "highest_NQR_line_MHz": 5.37}}}, "ground_state": {"method": "r²SCAN", "program": "dft", "energy_above_hull_meV_per_atom": 34, "magnetic_order": "none"}, "notes_on_the_results": {"notes": ["By Löwdin's projections, Cu's d orbitals hold 9.76 electrons, and dxy + dx²−y² − (dxz + dyz)/2 − dz² is +0.02, with z along the axis of Vzz. These counts move charge from anions to cations, so they compare only between sites with like neighbours, and to about 0.03 electron. A positive imbalance makes Vzz more positive, but uneven p orbitals, which aren't counted, often outweigh it.", "At Ca, Mg and Ge, a coarser mesh of k-points may change the gradient by up to a quarter, or by 0.04 × 10²¹ V/m² where it is small."]}, "run_times": {"this_property": ["r²SCAN single point with electric field gradients, 2 runs (5 atoms): 28 s (1,944 k-points) and 48 s (4,000 k-points) on 4 vCPUs (AMD EPYC).", "r²SCAN single point (5 atoms, 864 k-points): 18 s on 4 vCPUs (AMD EPYC).", "Together these used 6.3 vCPU-minutes."]}}